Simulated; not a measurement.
{"title": "On InF₃(01-12), SiBr₄ hands one Br to one In atom, and leaves with one of the surface's halogen atoms", "sort": "barrier of a ligand exchange", "process": "A model of a step in thermal atomic layer etching. Materials and reagents are varied systematically, so this pair needn't be a known or workable etch.", "equation": "F* + SiBr₄ → Br* + SiFBr₃", "notation": "A star marks what is bound to the surface. Each gas is the one written molecule, though some would condense or form dimers, as those of Al and Ga do strongly.", "surface": "InF₃(01-12). The reacting atom is one of the top In atoms, chosen for its low coordination. It starts with 6 F as neighbours, of which no F is terminal. Only paths that hand the ligand to that atom were searched.", "series": [{"series": "On fluorides and fluorinated surfaces, SiBr₄ hands one Br to a metal atom, and leaves with one of the surface's halogen atoms", "what_changes": "the surface", "here": "InF₃(01-12)"}, {"series": "On InF₃(01-12), a reagent hands one Br to one In atom, and leaves with one of the surface's halogen atoms", "what_changes": "the reagent", "here": "SiBr₄"}, {"series": "On InF₃(01-12), SiL₄ hands one L to one In atom, and leaves with one of the surface's halogen atoms", "what_changes": "the ligand L", "here": "Br"}], "method": {"slab": "The slab was cut from the crystal, at r²SCAN+rVV10's lattice, as a stoichiometric and nonpolar one whose ending the learned potential PET-MAD chose. Both its sides were relaxed in r²SCAN+rVV10 before its lowest atoms were held. As it relaxed, the face rebuilt itself, so that its top octahedra share edges in pairs, and none has a terminal F. For this record DFT relaxed all but the 24 held atoms of the slab's 96 (In₂₄F₇₂), in a periodic cell of 11.46 by 11.74 Å at 61° (1.17 nm²) that is 27.5 Å high.", "dft": "Plane-wave PAW DFT, with a cutoff of 570 eV (around which the plane waves fade out), the Γ point alone, Gaussian smearing of 0.02 eV and a dipole correction. Each gas is one molecule in a box, at the same cutoff. Structures were converged on r²SCAN+rVV10's own forces, to 0.03 eV/Å unless a doubt says otherwise, by our optimiser, in which a learned potential only chooses the next point. Each energy is then a single point with a search for lower electronic states, magnetic ones included. The values in HSE06-D3(BJ), rev-vdW-DF2, RPBE and ωB97M-V are such single points on r²SCAN+rVV10's structures, and not those methods' own minima or saddles. RPBE has no dispersion term, so can put a state that dispersion binds, as it does a large adsorbed molecule, far too high.", "search": "Paths were searched with the potential PET-MAD (PET-MAD-S 1.6, learned from r²SCAN without spin), with D3(BJ) added. From 64 choices of reacting atoms it relaxed 197 poses with the bonds half made, tried to climb from 18 of them to saddles, and drove the bonds from 20 other starts, and found 19 paths, repeats included. The choices were of these sorts: Si goes to a bridging F of the same In atom; Si goes to a bridging F that isn't bonded to that In atom. 3 of the lowest paths were then tried in DFT. Each saddle has a negative curvature in DFT, and was followed down on both sides. A lower path, or another reaction altogether, may exist. Any barrier between the gas and the path's start wasn't searched for in DFT. Where a path's products lie above its saddle, it was ranked mostly by their energy in the potential. The chosen path began with the reagent's centre already on the anion, so DFT also sought the way there, by drawing that bond apart. The given path starts with the steps that it found. The potential also searched for deeper bound states, from about 30 starts in which the ligand had already passed.", "zero_point_terms": "They are harmonic, from the vibrations of 17 atoms at and around the reacting bonds, with all the others held.", "warnings": "The optimiser's points go through the program's interface for dynamics, which can warn of a trajectory's energy whenever the search jumps to an unrelated structure. A real change of electronic state at a given structure shows against its single point, and is then listed as a doubt."}, "known_errors": ["This sort missed our check against the temperatures at which chlorosilanes begin to exchange Cl for F on fluoride powders, which tests only an order. Over 14 cases, the path's highest point over the free reagent in r²SCAN+rVV10 put 16 of 22 like pairs (73%) in the measured order, where the mark was 75% and chance gives 50%. No other reagent or sort of surface was tested. Si(CH₃)₄, which doesn't react, lay above SiCl₄ on 5 of the 5 fluorides that have both values, where the mark was 5 of 6. No single step's measured barrier was found.", "A search with twice the effort and another seed led DFT to a highest saddle or a product over 0.1 eV lower in 8 of 28 repeated cases (by up to 1.19 eV), and to another sort of outcome in 3. On bare oxides alone, it found a lower one in 4 of 7. A finer k-mesh changed 14 cases' energies by 0.003 eV on average (0.4% of their mean size), and by at most 0.01.", "Molecules and crystals passed our check of the changes between like cases, against measured or tabulated enthalpies, which include the vibrations that these energies lack. r²SCAN+rVV10's mean errors, with their shares of the enthalpies' mean size, were 0.17 eV (5%) for 19 sublimations of halides, 0.10 eV (9%) for 13 gaseous dimers and adducts, 0.31 eV (33%) for 9 gas reactions that each exchange two to four F for Cl (half of it from InF₃ alone) and 0.33 eV (35%) for 4 reactions that form gaseous acetylacetonates. In the first two groups its values mostly lie above the enthalpies. On r²SCAN+rVV10's structures the four shares were 4, 8, 50 and 52% in HSE06-D3(BJ); 11, 10, 39 and 46% in rev-vdW-DF2; 43, 42, 41 and 53% in RPBE; 4, 5, 35 and 24% in ωB97M-V.", "Energies are electronic ones, extrapolated to no smearing, with no zero-point, thermal or entropy terms and no spin–orbit coupling. They hold for this slab and coverage, and the slab's size wasn't varied for this case."], "reacting_bonds": {"site_and_mechanism": "Si goes to a bridging F of the same In atom", "bonds_to_form": ["Br101–In22", "Si97–F91"], "bonds_to_break": ["Si97–Br101"], "bonds_free_to_break_or_stay": ["F91–In22", "F91–In24"]}, "outcome": "Two saddles were found on the path. Off this path, a larger rise is the leaving molecule's desorption (with any later settling of the surface), after the exchange, from the most strongly bound state that a separate search found.", "values": [{"quantity": "barrier", "definition": "The energy of saddle 1 less that of the adsorbed complex. It's the path's largest rise from a minimum to a later saddle. The path itself starts 0.04 eV above the latter, and no barrier between those two was calculated.", "eV": {"r²SCAN+rVV10": 0.28, "HSE06-D3(BJ)": 0.33, "rev-vdW-DF2": 0.28, "RPBE": 0.58, "ωB97M-V": 0.28}, "agreement": "The slab's 4 methods with dispersion span 0.05 eV, or 18% of r²SCAN+rVV10's value.", "zero_point_term_to_add_eV": {"r²SCAN+rVV10": -0.01}}, {"quantity": "saddle's energy from the gas", "definition": "The energy of saddle 1 less that of the reactants apart. It's negative where the saddle lies below the gas's level.", "eV": {"r²SCAN+rVV10": -0.23, "HSE06-D3(BJ)": -0.23, "rev-vdW-DF2": -0.09, "RPBE": 0.94, "ωB97M-V": -0.21}, "agreement": "The slab's 4 methods with dispersion agree on the sign, and span 0.14 eV, or 61% of r²SCAN+rVV10's value. RPBE, without dispersion, has the opposite sign to r²SCAN+rVV10.", "zero_point_term_to_add_eV": {"r²SCAN+rVV10": 0.0}}, {"quantity": "reverse barrier", "definition": "The energy of saddle 1 less that of the path's end. It's the largest such rise on the way back from the path's end.", "eV": {"r²SCAN+rVV10": 1.07, "HSE06-D3(BJ)": 1.13, "rev-vdW-DF2": 1.03, "RPBE": 1.16, "ωB97M-V": 1.11}, "agreement": "The slab's 4 methods with dispersion span 0.10 eV, or 9% of r²SCAN+rVV10's value.", "zero_point_term_to_add_eV": {"r²SCAN+rVV10": -0.02}}, {"quantity": "largest rise", "definition": "Each method's own largest rise from one state to a later one, between the reactants and the products, among the path's states that it calculated. In r²SCAN+rVV10 it's from the adsorbed complex to saddle 1.", "eV": {"r²SCAN+rVV10": 0.28, "HSE06-D3(BJ)": 0.33, "rev-vdW-DF2": 0.28, "RPBE": 0.94, "ωB97M-V": 0.28}, "agreement": "The slab's 4 methods with dispersion span 0.05 eV, or 18% of r²SCAN+rVV10's value.", "zero_point_term_to_add_eV": {"r²SCAN+rVV10": -0.01}}, {"quantity": "adsorption energy", "definition": "The energy of the adsorbed complex less that of the reactants apart. It's negative where the gas binds, before it reacts. Only places near the reacting sites were searched.", "eV": {"r²SCAN+rVV10": -0.5, "HSE06-D3(BJ)": -0.55, "rev-vdW-DF2": -0.38, "RPBE": 0.36, "ωB97M-V": -0.49}, "agreement": "The slab's 4 methods with dispersion agree on the sign, and span 0.17 eV, or 34% of r²SCAN+rVV10's value. RPBE, without dispersion, has the opposite sign to r²SCAN+rVV10.", "zero_point_term_to_add_eV": {"r²SCAN+rVV10": 0.01}}, {"quantity": "reaction energy", "definition": "The energy of the products apart less that of the reactants apart. It's negative where the step releases energy. The surface after was relaxed from this path's end, and may not be in its lowest form.", "eV": {"r²SCAN+rVV10": -1.05, "HSE06-D3(BJ)": -1.07, "rev-vdW-DF2": -1.02, "RPBE": -0.83, "ωB97M-V": -1.04}, "agreement": "The slab's 4 methods with dispersion agree on the sign, and span 0.05 eV, or 5% of r²SCAN+rVV10's value. RPBE, without dispersion, has the same sign as r²SCAN+rVV10.", "zero_point_term_to_add_eV": {"r²SCAN+rVV10": 0.01}}, {"quantity": "reaction energy before anything leaves", "definition": "The energy of the path's end less that of the reactants apart.", "eV": {"r²SCAN+rVV10": -1.29, "HSE06-D3(BJ)": -1.36, "rev-vdW-DF2": -1.12, "RPBE": -0.22, "ωB97M-V": -1.32}, "agreement": "The slab's 4 methods with dispersion agree on the sign, and span 0.24 eV, or 19% of r²SCAN+rVV10's value. RPBE, without dispersion, has the same sign as r²SCAN+rVV10.", "zero_point_term_to_add_eV": {"r²SCAN+rVV10": 0.02}}, {"quantity": "desorption energy of what leaves", "definition": "The energy of the products apart less that of the path's end. It includes the surface's relaxation afterwards, and no barrier to it was searched for.", "eV": {"r²SCAN+rVV10": 0.25, "HSE06-D3(BJ)": 0.29, "rev-vdW-DF2": 0.11, "RPBE": -0.61, "ωB97M-V": 0.27}, "agreement": "The slab's 4 methods with dispersion agree on the sign, and span 0.18 eV, or 72% of r²SCAN+rVV10's value. RPBE, without dispersion, has the opposite sign to r²SCAN+rVV10.", "zero_point_term_to_add_eV": {"r²SCAN+rVV10": -0.01}}, {"quantity": "energy of the deepest bound state that a separate search found", "definition": "From the reactants apart. The potential proposed it, and DFT relaxed it. The way into it wasn't calculated. In it the exchange is done, and the molecule that is to leave is still adsorbed. It has the bonds In22–Br101 2.70, In24–Br101 2.67, F91–Si97 1.59, Si97–Br98 2.18, Si97–Br99 2.18 and Si97–Br100 2.18 Å.", "eV": {"r²SCAN+rVV10": -1.61, "HSE06-D3(BJ)": -1.62, "rev-vdW-DF2": -1.39, "RPBE": -0.42, "ωB97M-V": -1.59}, "agreement": "The slab's 4 methods with dispersion agree on the sign, and span 0.23 eV, or 14% of r²SCAN+rVV10's value. RPBE, without dispersion, has the same sign as r²SCAN+rVV10."}, {"quantity": "rise from that state", "definition": "The energy of the leaving gas and the surface after the step, less that state's. It is the leaving molecule's desorption (with any later settling of the surface), after the exchange, from the most strongly bound state that a separate search found. It matters only if the molecule reaches that state. The other values count from the path's own states.", "eV": {"r²SCAN+rVV10": 0.57, "HSE06-D3(BJ)": 0.56, "rev-vdW-DF2": 0.38, "RPBE": -0.41, "ωB97M-V": 0.55}, "agreement": "The slab's 4 methods with dispersion span 0.19 eV, or 33% of r²SCAN+rVV10's value. RPBE, without dispersion, has the opposite sign to r²SCAN+rVV10."}], "rate_constants": {"about": "log₁₀ of rates in s⁻¹ over one saddle at one site, by harmonic transition-state theory. Each takes its method's energies, and r²SCAN+rVV10's quantum vibrations of the atoms that the zero-point terms cover, with those under 50 cm⁻¹ raised to that. The spread is that of the methods with dispersion. It isn't the whole error, since tunnelling, other paths, anharmonic motion and the other atoms' entropy are left out. None is given where a barrier is too low for the theory, or from a molecule that the method binds by under 3kT. They haven't been checked against measurements, and aren't rates of growth or etching.", "tables": [{"of": "From the gas over saddle 1. It's for a free site and an ideal gas at 1 Torr, and holds while adsorbed molecules mostly desorb again. None is given where they would mostly fill the site.", "rates": [{"celsius": 150, "log10_per_second": {"r²SCAN+rVV10": 2.5, "HSE06-D3(BJ)": 2.4, "rev-vdW-DF2": 0.9, "RPBE": -11.4, "ωB97M-V": 2.3}, "spread_in_decades": 1.6}, {"celsius": 250, "log10_per_second": {"r²SCAN+rVV10": 2.1, "HSE06-D3(BJ)": 2.1, "rev-vdW-DF2": 0.8, "RPBE": -9.1, "ωB97M-V": 1.9}, "spread_in_decades": 1.3}, {"celsius": 350, "log10_per_second": {"r²SCAN+rVV10": 1.9, "HSE06-D3(BJ)": 1.9, "rev-vdW-DF2": 0.8, "RPBE": -7.5, "ωB97M-V": 1.8}, "spread_in_decades": 1.1}]}, {"of": "From the adsorbed complex over saddle 1. The molecule can desorb instead, so this doesn't rank gases by how readily they react.", "rates": [{"celsius": 150, "log10_per_second": {"r²SCAN+rVV10": 9.1, "HSE06-D3(BJ)": 8.5, "rev-vdW-DF2": 9.0, "RPBE": null, "ωB97M-V": 9.1}, "spread_in_decades": 0.6}, {"celsius": 250, "log10_per_second": {"r²SCAN+rVV10": 9.7, "HSE06-D3(BJ)": 9.2, "rev-vdW-DF2": 9.7, "RPBE": null, "ωB97M-V": 9.7}, "spread_in_decades": 0.5}, {"celsius": 350, "log10_per_second": {"r²SCAN+rVV10": 10.2, "HSE06-D3(BJ)": 9.7, "rev-vdW-DF2": 10.1, "RPBE": null, "ωB97M-V": 10.1}, "spread_in_decades": 0.5}]}, {"of": "Backwards from the path's end over saddle 1. The molecule can desorb instead, so this doesn't rank gases by how readily they react.", "rates": [{"celsius": 150, "log10_per_second": {"r²SCAN+rVV10": -0.5, "HSE06-D3(BJ)": -1.3, "rev-vdW-DF2": null, "RPBE": null, "ωB97M-V": -1.0}}, {"celsius": 250, "log10_per_second": {"r²SCAN+rVV10": 1.9, "HSE06-D3(BJ)": 1.2, "rev-vdW-DF2": null, "RPBE": null, "ωB97M-V": 1.5}}, {"celsius": 350, "log10_per_second": {"r²SCAN+rVV10": 3.5, "HSE06-D3(BJ)": 3.0, "rev-vdW-DF2": null, "RPBE": null, "ωB97M-V": 3.2}}]}]}, "notes": ["Where two minima follow each other on the path, the saddle between them wasn't located. They can differ in conformation or in bonding."], "states": {"about": "All of these are r²SCAN+rVV10's, unless a key names another method. An atom's number is its place in the cell, and a bonded neighbour is any atom within about 1.3 times the sum of the covalent radii, which at a saddle can be a mere contact. Energies count from the surface before the step, with any arriving gas far away. An imaginary wavenumber is from DFT's curvature along a direction that the optimiser's model gave, so its size is a lower limit. A slab's gap and edges are those of the whole thin slab at its k-points, surface states and underside included, so they aren't the material's own. Where a molecule has no bound empty level, its LUMO is a state of its box. The dipole is the whole cell's, and is positive where its positive end is on top.", "in_order": [{"state": "the surface before the step", "is": "a minimum", "lengths_Å": {"F91–In22": 2.13, "F91–In24": 2.12}, "bonded_neighbours_Å": {"In22": "F41 2.08, F42 2.08, F74 2.09, F86 2.09, F88 2.10, F91 2.13", "In24": "F70 2.06, F61 2.08, F86 2.10, F84 2.10, F77 2.10, F91 2.12", "F91": "In24 2.12, In22 2.13"}, "bader_charges_e": {"In22": 2.23, "In24": 2.23, "F91": -0.73}, "gap_eV": {"r²SCAN+rVV10": 4.74, "HSE06-D3(BJ)": 6.19}, "band_edges_from_the_vacuum_eV": {"r²SCAN+rVV10": {"highest_filled": -9.61, "lowest_empty": -4.86}, "HSE06-D3(BJ)": {"highest_filled": -10.72, "lowest_empty": -4.54}}, "dipole_e_Å": -0.01}, {"state": "the arriving gas", "is": "a molecule of SiBr₄", "lengths_Å": {"Si97–Br101": 2.19}, "bonded_neighbours_Å": {"Si97": "Br100 2.19, Br99 2.19, Br98 2.19, Br101 2.19", "Br101": "Si97 2.19"}, "bader_charges_e": {"Si97": 2.72, "Br101": -0.68}, "homo_lumo_gap_eV": {"r²SCAN+rVV10": 5.37, "HSE06-D3(BJ)": 6.11}}, {"state": "the adsorbed complex", "is": "a minimum off the path, the lowest that was found with the gas whole, which may lie at another site", "energy_eV": -0.5, "lengths_Å": {"Si97–Br101": 2.19, "Br99–In17": 3.42, "Br98–In20": 3.65}, "bonded_neighbours_Å": {"In17": "F68 2.07, F69 2.09, F71 2.09, F73 2.10, F70 2.11, F89 2.14", "In20": "F80 2.09, F74 2.09, F72 2.09, F79 2.09, F73 2.09, F90 2.14", "Si97": "Br100 2.18, Br101 2.19, Br98 2.19, Br99 2.21", "Br98": "Si97 2.19", "Br99": "Si97 2.21", "Br101": "Si97 2.19"}, "bader_charges_e": {"In17": 2.22, "In20": 2.23, "Si97": 2.72, "Br98": -0.65, "Br99": -0.66, "Br101": -0.68, "sum over the atoms from the gas": 0.07}, "gap_eV": {"r²SCAN+rVV10": 3.15, "HSE06-D3(BJ)": 3.99}, "dipole_e_Å": 0.17}, {"state": "the path's start", "is": "a minimum", "energy_eV": -0.47, "lengths_Å": {"Br101–In22": 3.4, "Si97–F91": 3.1, "Si97–Br101": 2.22, "F91–In22": 2.14, "F91–In24": 2.1}}, {"state": "saddle 1", "is": "a saddle", "energy_eV": -0.23, "lengths_Å": {"Br101–In22": 2.86, "Si97–F91": 2.21, "Si97–Br101": 2.29, "F91–In22": 2.44, "F91–In24": 2.12}, "angles_deg": {"Si97–Br101–In22": 100, "F91–In22–Br101": 63, "Br101–Si97–F91": 76, "In22–F91–Si97": 117, "In24–F91–Si97": 132}, "imaginary_wavenumber_per_cm": 101, "bonded_neighbours_Å": {"In22": "F86 2.07, F74 2.08, F41 2.09, F42 2.10, F88 2.10, F91 2.44, Br101 2.86", "In24": "F70 2.04, F61 2.08, F86 2.09, F84 2.10, F77 2.12, F91 2.12", "F91": "In24 2.12, In22 2.44, Si97 2.21", "Si97": "Br100 2.19, Br98 2.22, Br99 2.24, Br101 2.29, F91 2.21", "Br101": "Si97 2.29, In22 2.86"}, "bader_charges_e": {"In22": 2.18, "In24": 2.22, "F91": -0.8, "Si97": 2.71, "Br101": -0.58}, "gap_eV": {"r²SCAN+rVV10": 2.75, "HSE06-D3(BJ)": 3.6}, "dipole_e_Å": 0.01}, {"state": "intermediate 1", "is": "a minimum", "energy_eV": -0.48, "lengths_Å": {"Br101–In22": 2.67, "Si97–F91": 1.74, "Si97–Br101": 2.42, "F91–In22": 3.14, "F91–In24": 2.21}}, {"state": "intermediate 2", "is": "a minimum", "energy_eV": -0.47, "lengths_Å": {"Br101–In22": 2.64, "Si97–F91": 1.73, "Si97–Br101": 2.51, "F91–In22": 3.42, "F91–In24": 2.16}}, {"state": "saddle 2", "is": "a saddle", "energy_eV": -0.47, "lengths_Å": {"Br101–In22": 2.63, "Si97–F91": 1.72, "Si97–Br101": 2.54, "F91–In22": 3.43, "F91–In24": 2.17}, "angles_deg": {"Si97–Br101–In22": 115, "F91–In22–Br101": 53, "Br101–Si97–F91": 79, "In22–F91–Si97": 111, "In24–F91–Si97": 147}, "imaginary_wavenumber_per_cm": 15, "bonded_neighbours_Å": {"In22": "F86 2.07, F41 2.07, F42 2.08, F88 2.11, F74 2.12, Br101 2.63", "In24": "F70 2.02, F61 2.05, F86 2.05, F84 2.09, F77 2.10, F91 2.17", "F91": "Si97 1.72, In24 2.17", "Si97": "F91 1.72, Br98 2.22, Br100 2.24, Br99 2.26, Br101 2.54", "Br101": "Si97 2.54, In22 2.63"}, "bader_charges_e": {"In22": 2.12, "In24": 2.24, "F91": -0.88, "Si97": 2.74, "Br101": -0.51}, "gap_eV": {"r²SCAN+rVV10": 2.18, "HSE06-D3(BJ)": 3.02}, "dipole_e_Å": -0.29}, {"state": "the path's end", "is": "a minimum", "energy_eV": -1.29, "lengths_Å": {"Br101–In22": 2.5, "Si97–F91": 1.62, "Si97–Br101": 4.05, "F91–In22": 4.39, "F91–In24": 2.34}, "bonded_neighbours_Å": {"In22": "F41 2.08, F42 2.10, F86 2.12, F88 2.14, F74 2.15, Br101 2.50", "In24": "F86 2.02, F70 2.03, F61 2.04, F84 2.08, F77 2.08, F91 2.34", "F91": "Si97 1.62, In24 2.34", "Si97": "F91 1.62, Br99 2.17, Br100 2.17, Br98 2.17", "Br101": "In22 2.50"}, "bader_charges_e": {"In22": 2.07, "In24": 2.24, "F91": -0.87, "Si97": 2.92, "Br101": -0.55}, "gap_eV": {"r²SCAN+rVV10": 2.34, "HSE06-D3(BJ)": 3.2}, "dipole_e_Å": 0.16}, {"state": "the surface after the step", "is": "a minimum", "lengths_Å": {"Br101–In22": 2.69}, "bonded_neighbours_Å": {"In22": "F41 2.07, F42 2.08, F86 2.08, F88 2.10, F74 2.10, Br101 2.69", "In24": "F70 2.05, F61 2.07, F86 2.09, F84 2.10, F77 2.12, Br101 2.67", "Br101": "In24 2.67, In22 2.69"}, "bader_charges_e": {"In22": 2.13, "In24": 2.13, "Br101": -0.49}, "gap_eV": {"r²SCAN+rVV10": 3.27, "HSE06-D3(BJ)": 4.19}, "band_edges_from_the_vacuum_eV": {"r²SCAN+rVV10": {"highest_filled": -8.05, "lowest_empty": -4.78}, "HSE06-D3(BJ)": {"highest_filled": -8.64, "lowest_empty": -4.45}}, "dipole_e_Å": 0.03, "other_bonds_since_the_reactants": "In24–Br101 formed"}, {"state": "the leaving gas", "is": "a molecule of SiBr₃F", "lengths_Å": {"Si97–F91": 1.58}, "bonded_neighbours_Å": {"F91": "Si97 1.58", "Si97": "F91 1.58, Br99 2.18, Br100 2.18, Br98 2.18"}, "bader_charges_e": {"F91": -0.86, "Si97": 2.94}, "homo_lumo_gap_eV": {"r²SCAN+rVV10": 5.86, "HSE06-D3(BJ)": 6.57}}]}, "structures": {"about": "Positions in Å of the reacting groups and the atoms that hold them, with the vacuum along +z. The minima and saddles are r²SCAN+rVV10's. The slab is periodic in its plane, so two bonded atoms may be printed a cell apart.", "the path's start": "In22 2.00 -0.11 14.96; In24 4.38 -2.53 14.85; F41 0.41 1.09 15.60; F42 1.39 0.60 13.10; F61 4.46 -3.41 12.97; F70 5.62 -4.04 15.48; F74 3.29 1.39 15.63; F77 2.73 -3.71 15.44; F84 6.21 -1.51 14.85; F86 3.36 -1.10 13.70; F88 0.45 -1.51 14.89; F91 3.35 -1.25 16.17; Si97 2.98 -1.14 19.24; Br98 3.70 -3.15 18.71; Br99 2.53 -1.12 21.39; Br100 4.52 0.36 18.80; Br101 1.10 -0.64 18.19", "saddle 1": "In22 1.93 -0.11 15.02; In24 4.44 -2.57 14.91; F41 0.28 1.06 15.56; F42 1.44 0.61 13.11; F61 4.47 -3.36 12.99; F70 5.62 -4.18 15.37; F74 3.23 1.42 15.57; F77 2.68 -3.61 15.45; F84 6.29 -1.58 14.84; F86 3.30 -1.15 13.88; F88 0.42 -1.53 14.71; F91 3.72 -1.14 16.31; Si97 3.46 -1.22 18.50; Br98 4.47 -3.16 18.17; Br99 2.89 -1.43 20.66; Br100 4.75 0.56 18.50; Br101 1.34 -0.83 17.72", "saddle 2": "In22 1.83 -0.06 15.06; In24 4.52 -2.69 14.84; F41 0.14 1.02 15.58; F42 1.48 0.60 13.12; F61 4.42 -3.42 12.93; F70 5.66 -4.25 15.43; F74 3.26 1.41 15.57; F77 2.72 -3.60 15.44; F84 6.34 -1.67 14.66; F86 3.42 -1.09 14.21; F88 0.38 -1.54 14.64; F91 4.44 -1.58 16.70; Si97 4.18 -1.61 18.40; Br98 4.27 -3.83 18.49; Br99 3.35 -1.15 20.45; Br100 6.13 -0.54 18.65; Br101 1.90 -0.84 17.58", "the path's end": "In22 1.80 -0.08 15.14; In24 4.52 -2.71 14.85; F41 0.06 0.99 15.53; F42 1.54 0.57 13.16; F61 4.42 -3.39 12.93; F70 5.63 -4.33 15.36; F74 3.20 1.50 15.56; F77 2.74 -3.62 15.43; F84 6.33 -1.67 14.84; F86 3.54 -1.01 14.36; F88 0.38 -1.55 14.51; F91 4.87 -2.49 17.15; Si97 5.06 -3.42 18.47; Br98 3.67 -5.09 18.32; Br99 4.64 -2.16 20.17; Br100 7.14 -4.08 18.45; Br101 1.97 -1.02 17.45", "the deeper bound state": "In22 1.94 -0.06 15.02; In24 4.44 -2.55 14.91; F41 0.34 1.06 15.70; F42 1.35 0.58 13.13; F61 4.46 -3.34 13.00; F70 5.65 -4.10 15.49; F74 3.19 1.54 15.55; F77 2.73 -3.70 15.36; F84 6.29 -1.56 14.73; F86 3.41 -1.03 13.91; F88 0.44 -1.53 15.00; F91 -0.90 -2.79 17.52; Si97 -0.63 -3.95 18.58; Br98 -2.03 -5.58 18.22; Br99 -0.99 -3.06 20.54; Br100 1.46 -4.54 18.40; Br101 3.39 -1.22 16.98"}, "run_times": ["search for a molecule's low forms with the learned potential OrbMol-v2, 2 runs (5 atoms): 10 to 11 s each on 8 vCPUs (AMD EPYC, Intel Xeon).", "search for the step's paths with the learned potential PET-MAD and D3(BJ) (101 atoms): 3,505 s on 16 vCPUs (Intel Xeon).", "r²SCAN+rVV10 relaxation, with the learned potential PET-MAD choosing the steps, 11 runs (96 to 101 atoms): 27 to 114 s each on 16 vCPUs (AMD EPYC, Intel Xeon).", "r²SCAN+rVV10 single point, with a search for lower electronic states, 17 runs (96 to 101 atoms): 42 to 141 s each on 16 vCPUs (AMD EPYC, AMD EPYC 9755, Intel Xeon, Intel Xeon 6975P-C).", "r²SCAN+rVV10 relaxation of a molecule in the DFT code, with the learned potential PET-MAD choosing the steps, 3 runs (5 atoms): 20 to 60 s each on 8 vCPUs (AMD EPYC, Intel Xeon).", "r²SCAN+rVV10 single point of a molecule in the DFT code, with a search for lower electronic states, 5 runs (5 atoms): 25 to 41 s each on 8 vCPUs (AMD EPYC, AMD EPYC 9755, Intel Xeon).", "r²SCAN+rVV10 search for saddles and their ends in the DFT code, with the learned potential PET-MAD choosing the steps, 2 runs (101 atoms): 333 to 487 s each on 16 vCPUs (AMD EPYC, Intel Xeon).", "rev-vdW-DF2 single point of a molecule in the DFT code, with a search for lower electronic states, 4 runs (5 atoms): 20 to 42 s each on 8 vCPUs (AMD EPYC, AMD EPYC 9755, Intel Xeon).", "RPBE single point of a molecule in the DFT code, with a search for lower electronic states, 4 runs (5 atoms): 10 to 30 s each on 8 vCPUs (AMD EPYC, Intel Xeon).", "HSE06-D3(BJ) single point of a molecule in the DFT code, with a search for lower electronic states, 2 runs (5 atoms): 27 to 69 s each on 8 vCPUs (Intel Xeon).", "ωB97M-V single point of a molecule in the DFT code, with a search for lower electronic states, 2 runs (5 atoms): 99 to 129 s each on 8 vCPUs (AMD EPYC 9755, Intel Xeon).", "rev-vdW-DF2 single point, with a search for lower electronic states, 4 runs (96 to 101 atoms): 25 to 75 s each on 16 vCPUs (AMD EPYC, Intel Xeon).", "RPBE single point, with a search for lower electronic states, 4 runs (96 to 101 atoms): 19 to 34 s each on 16 vCPUs (AMD EPYC, Intel Xeon).", "HSE06-D3(BJ) single point, with a search for lower electronic states, 2 runs (96 atoms): 14 to 15 s each on one H200.", "ωB97M-V single point, with a search for lower electronic states, 2 runs (96 atoms): 20 to 21 s each on one H200.", "rev-vdW-DF2 single points on 5 structures in the DFT code, with a search for lower electronic states (101 atoms): 175 s on 16 vCPUs (AMD EPYC).", "RPBE single points on 5 structures in the DFT code, with a search for lower electronic states (101 atoms): 181 s on 16 vCPUs (AMD EPYC 9755).", "HSE06-D3(BJ) single points on 5 structures in the DFT code, with a search for lower electronic states (101 atoms): 911 s on 16 vCPUs (AMD EPYC).", "ωB97M-V single points on 5 structures in the DFT code, with a search for lower electronic states (101 atoms): 2,562 s on 16 vCPUs (AMD EPYC).", "r²SCAN+rVV10 force constants by finite differences in the DFT code, 6 runs (96 to 101 atoms): 379 to 1,280 s each on 16 vCPUs (AMD EPYC, AMD EPYC 9755, Intel Xeon 6975P-C).", "r²SCAN+rVV10 force constants by finite differences in the DFT code, 2 runs (5 atoms): 205 to 320 s each on 8 vCPUs (Intel Xeon).", "search for bound states with the learned potential PET-MAD and D3(BJ) (101 atoms): 228 s on 16 vCPUs (AMD EPYC).", "HSE06-D3(BJ) single point, with a search for lower electronic states (101 atoms): 13 s on one H100.", "ωB97M-V single point, with a search for lower electronic states (101 atoms): 35 s on one H100.", "search for low forms with the learned potential PET-MAD and D3(BJ) (96 atoms): 1,145 s on 16 vCPUs (AMD EPYC).", "HSE06-D3(BJ) single point, with a search for lower electronic states (96 atoms): 346 s on 16 vCPUs (Intel Xeon).", "ωB97M-V single point, with a search for lower electronic states (96 atoms): 1,643 s on 16 vCPUs (Intel Xeon).", "r²SCAN+rVV10 relaxation of a molecule in the DFT code, with the learned potential OrbMol-v2 choosing the steps, 2 runs (5 atoms): 16 to 17 s each on 16 vCPUs (AMD EPYC).", "HSE06-D3(BJ) single point of a molecule in the DFT code, with a search for lower electronic states, 2 runs (5 atoms): 11 s each on one H200.", "ωB97M-V single point of a molecule in the DFT code, with a search for lower electronic states (5 atoms): 17 s on one H100.", "ωB97M-V single point of a molecule in the DFT code, with a search for lower electronic states (5 atoms): 17 s on one H200."]}